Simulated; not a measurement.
{"formula": "Hf4AlSi4", "space_group": "C2/m", "property": "surface energy and work function", "of": {"face": "(0 0 1)", "termination": "half a plane of Al, with HfSi at 1.31 Å beneath it as cut"}, "method": {"name": "r²SCAN on a slab", "program": "dft", "known_error": "In our r²SCAN tests, work functions were 0.2 eV too low on average and up to 0.7 (37 faces of 16 crystals), and five elements' mean surface energies within 21% of measurement; compounds' are untested."}, "notes": ["The surface stress is rough: in our test on one face of a metal, it went from 0.8 to 1.9 N/m with the mesh and the thickness.", "The cut leaves half of one plane on each side, and a face that ends in a whole plane can have very different values.", "The cut breaks 21.9 Hf–Al (2.96 to 3.23 Å), 11.0 Al–Si (2.49 Å), 11.0 Hf–Hf (3.39 Å) and 11.0 Hf–Si (2.79 Å) bonds per nm², for the two new faces together.", "The slab is bare and stoichiometric. A learned potential (PET-OMat) chose its cut and starting positions, from which r²SCAN relaxed it. A reconstruction may have been missed, and no other thickness was tried.", "The values leave out spin–orbit coupling."], "values": {"surface_energy_J_per_m2": 1.59, "work_function_eV": 4.11, "tensile_surface_stress_averaged_over_directions_N_per_m": 1.7, "outer_atoms_move_out_from_slab_middle_A": {"Al": -0.15}}, "structure": {"cell": {"a": 9.677, "b": 3.775, "c": 8.878, "beta": 111.68}, "sites": [["Hf", "4i", 0.1067, 0, 0.387], ["Hf", "4i", 0.2524, 0, 0.8422], ["Al", "2a", 0, 0, 0], ["Si", "4i", 0.3819, 0, 0.3891], ["Si", "4i", 0.4566, 0, 0.1606]], "relaxed_in": "r²SCAN", "starting_structure": "a guess, made by putting other elements into another crystal's structure, and relaxing or resizing it with learned potentials", "slab": {"atoms": 36, "thickness_A": 16.5, "surface_cell": {"a": 5.19, "b": 7.45, "gamma": 109.2}}}, "ground_state": {"method": "r²SCAN", "program": "dft", "energy_above_hull_meV_per_atom": 5, "magnetic_order": "none"}, "notes_on_the_results": {"notes": ["Another cut of this face gives 1.69 J/m², as the mean of its two sides."]}, "run_times": {"this_property": ["The learned potential PET-OMat, first guess at the structure, which DFT may not use (9 atoms): 9 s on 4 vCPUs (AMD EPYC).", "The learned potential PET-OMat, screening and relaxations of candidate slabs, 3 runs (at most 112 atoms): from 30 s (1 face) to 4.3 min (15 faces) on 16 vCPUs (AMD EPYC), summing to 5.3 min.", "r²SCAN relaxation in a fixed cell, 5 runs (cell with vacuum): from 66 s (36 atoms, 35 k-points, 5 steps) to 97 s (72 atoms, 16 k-points, 4 steps) on 16 vCPUs, summing to 6.8 min.", "r²SCAN single point, 10 runs: from 45 s (9 atoms, 1,470 k-points) to 2.5 min (54 atoms, 42 k-points, cell with vacuum) on 16 vCPUs, summing to 15 min.", "Together these used 7.2 vCPU-hours.", "These runs were for 5 cuts of its faces together."]}}